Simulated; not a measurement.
{"formula": "Ba2RhRuO6", "space_group": "C2/m", "property": "band gap", "method": {"name": "HSE06, without phonons or spin–orbit coupling", "program": "dft", "known_error": "In our one test on a magnet of a 4d or 5d metal HSE06's gap was about 2 eV wider than the measured one, and in 44 magnetic insulators of 3d metals it missed by 0.7 eV on average."}, "notes": ["The least direct gap is taken within one spin.", "Coordinates of k are in the reciprocal axes of the conventional cell.", "The remaining notes are on the crystal's structure and ground state.", "r²SCAN can choose the wrong magnetic order, or give one to a crystal that really has none."], "caution": "Some of these results are doubtful; see the notes after them.", "values": {"band_gap_eV": 1.46, "gap_type": "indirect", "valence_top_at": "zone-boundary point k = (0, 0, 0.5)", "conduction_bottom_at": "zone-boundary point k = (0.5, 0.5, 0)", "least_direct_gap_eV": 1.55, "least_direct_gap_at": "zone-boundary point k = (0, 0, 0.5)"}, "structure": {"cell": {"a": 9.966, "b": 5.74, "c": 10.118, "beta": 108.07}, "sites": [["Ba", "4i", 0.1202, 0, 0.3739], ["Ba", "4i", 0.294, 0, 0.8664], ["Rh", "4i", 0.4035, 0, 0.2304], ["Ru", "2a", 0, 0, 0], ["Ru", "2d", 0, 0.5, 0.5], ["O", "4i", 0.188, 0, 0.141], ["O", "4i", 0.396, 0, 0.6382], ["O", "8j", 0.0637, 0.2406, 0.8954], ["O", "8j", 0.1209, 0.2697, 0.6271]], "relaxed_in": "r²SCAN", "starting_structure": "a calculated one from the Alexandria database"}, "ground_state": {"method": "r²SCAN", "program": "dft", "energy_above_hull_meV_per_atom": 0, "band_gap_eV": 0.35, "magnetic_order": "ferrimagnetic"}, "notes_on_the_results": {"notes": ["Both edges belong to the spin of the positive moments.", "HSE06 can hold up moments and open a false gap in a compound of a 4d or 5d metal that is really a metal, as many ruthenates and molybdates are.", "The remaining notes are on the crystal's structure and ground state.", "The crystal's relaxation began in space group R-3m with 20 atoms in the primitive cell, and didn't keep that symmetry.", "The ground state leaves out spin–orbit coupling, which is strong on Ru, and can change or remove the moments, and with them the order and any gap."]}, "run_times": {"this_property": ["HSE06 single point with band energies (20 atoms, 30 k-points, bands at 6 k-points, spin-polarised): 45 s on 16 vCPUs (AMD EPYC)."]}}